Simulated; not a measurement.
{"formula": "Ba2Pt4CuGa3", "space_group": "P-4m2", "property": "orbital make-up of the electronic states", "method": {"name": "r²SCAN, with Löwdin's projections of the states", "program": "our DFT code", "known_error": "In our tests on 61 crystals, our DFT code and VASP agreed within 0.05 eV on a centre and 1 point on a share nine times in ten, but another choice of orbitals often changes a share by 10 to 60% of itself, and typically moves a centre by 0.1 eV, or by 0.3 for an early metal's d and 0.7 for a metal's p."}, "notes": ["Our DFT code projects the states on free atoms' orbitals, made orthogonal by Löwdin's method, and our own script averages over energy, so counts and shares are approximate.", "A shell's centre is the mean energy of the middle 80% of its filled states, over all its element's atoms, and its marks are the means around their 10% and 90% points. Its count includes its share of the bonds, so a formally empty shell has one too.", "Energies are from the Fermi level, and states are counted down to −12 eV, or −17 for Ba 5p, Ga 4s and Ga 4p. A shell may have gaps between its marks, so its centre is a mean and needn't be a level. Weight in a distant band can pull a mark far out, and the centre too.", "Densities of states are of both spins, and are converged to about 5%, except beside narrow peaks and in dips. Those at the Fermi level are averaged over about 0.1 eV, so beside a steep edge they take in its tail.", "The rest of the states lies in shells that aren't named, such as most elements' outer s, or in no orbital, as between the atoms. Most metals' empty p shells aren't projected on, so their neighbours' counts and shares take in part of that weight.", "The empty d shell of Ba is projected on for the shares, and not for the counts.", "The d shell of Ba is wide enough to take in part of the neighbours' states, so its weight at the Fermi level can be too high.", "These states are calculated without spin–orbit coupling, which would split Ba 5p and Pt 5d."], "values": {"filled_shells": {"Ba 5p": {"electrons_per_atom": 5.9, "centre_eV": -13.22, "lower_mark_eV": -13.4, "upper_mark_eV": -11.7}, "Pt 5d": {"electrons_per_atom": 9.1, "centre_eV": -3.26, "lower_mark_eV": -4.7, "upper_mark_eV": -1.7}, "Cu 3d": {"electrons_per_atom": 9.8, "centre_eV": -2.38, "lower_mark_eV": -3.7, "upper_mark_eV": -1.3}, "Ga 4s": {"electrons_per_atom": 1.4, "centre_eV": -6.58, "lower_mark_eV": -8.4, "upper_mark_eV": -1.4}, "Ga 4p": {"electrons_per_atom": 2.3, "centre_eV": -3.35, "lower_mark_eV": -7.2, "upper_mark_eV": -0.5}}, "states_at_the_fermi_level_per_eV_per_atom": 0.44, "mean_states_per_eV_per_atom_in_ranges_from_the_fermi_level": {"−1.5 to 0 eV": 0.49, "−0.3 to 0 eV": 0.46, "0 to 0.3 eV": 0.47, "0 to 1.5 eV": 0.47}, "shares_at_the_fermi_level_percent": {"Ga 4p": 33, "Pt 5d": 26, "Ba 5d": 17, "Ga 4s": 6, "Cu 3d": 2, "the rest": 16}, "states_at_the_fermi_level_per_eV_per_atom_of_its_element": {"Ba 5d": 0.38, "Pt 5d": 0.29, "Cu 3d": 0.11, "Ga 4s": 0.085, "Ga 4p": 0.48}}, "structure": {"cell": {"a": 4.467, "c": 10.322}, "sites": [["Ba", "2g", 0, 0.5, 0.2528], ["Pt", "1a", 0, 0, 0], ["Pt", "1b", 0.5, 0.5, 0], ["Pt", "2g", 0, 0.5, 0.6283], ["Cu", "1c", 0.5, 0.5, 0.5], ["Ga", "1d", 0, 0, 0.5], ["Ga", "2g", 0, 0.5, 0.88]], "relaxed_in": "r²SCAN", "starting_structure": "a calculated one from the Alexandria database"}, "ground_state": {"method": "r²SCAN", "program": "our DFT code", "energy_above_hull_meV_per_atom": 57, "magnetic_order": "none"}, "notes_on_the_results": {"notes": ["Within 1.5 eV of the Fermi level the density of states, per eV and atom and averaged over about 0.1 eV, is highest (0.85) at −1.35 eV. Within 1.5 eV of the Fermi level it is lowest (0.29) at −0.65 eV."]}, "run_times": {"this_property": ["Our DFT code, r²SCAN single point with density of states, 2 runs (10 atoms, 256 k-points, 1,575-point k-mesh for the density of states): 27 to 53 s each on 16 vCPUs.", "Of these, the runs added for the analysis of the shells (methods run: r²SCAN) used 7.2 vCPU-minutes.", "Of these, the runs added for the analysis of the Fermi level (methods run: r²SCAN) used 14 vCPU-minutes.", "A calculation may also rest on runs that weren't added for it."]}}